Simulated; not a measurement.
{"fragment": "CHCHCHCC", "formula": "C5H3", "face": "hexagonal MoSi₂(10-11)", "about": "Part of a network of reactions for the thermal atomic layer deposition of MoSi2 on itself. The slab was cut from the crystal at rev-vdW-DF2's lattice (a = 4.612, c = 6.600 Å), and is 6.8 Å thick, with its lowest 45% of atoms held and Si outermost. In rev-vdW-DF2 it had the lowest surface energy, by only 0.7%, of 24 endings of 6 low-index faces that aren't polar, each in its smallest cell, at chemical potentials midway between those of the film's equilibria with its two neighbouring solids. In rev-vdW-DF2's tests of this slab with Cl, CO and an adatom, a finer k-mesh than the energies' moved an energy of adsorption by up to 0.02 eV (1.5%), a wider cell (where the site was the same) by 0.02 eV (1.3%), and more held layers by 0.03 eV (2.0%), where the percentages are of those energies' mean size. The solid MoSi2 of a cycle's reactions is the usual form, against which this one's static energy is +0.028 eV an atom in rev-vdW-DF2. The film is taken to be this form of the crystal, though it may grow in another, or be amorphous.", "method": "Plane-wave PAW DFT. rev-vdW-DF2 made the structures and vibrations, from starts that learned potentials proposed, and r²SCAN+rVV10, optB88-vdW and RPBE are single points on those structures. optB88-vdW is close kin to rev-vdW-DF2, so their agreement shows little, and RPBE has no dispersion, so it binds large fragments too weakly. A star marks what is adsorbed. Each fragment is alone in its cell on a clean face, where a film that grows is crowded and rough. Energies are electronic, with no zero-point energy unless they say so. The slab is Mo18Si42, with its lowest 27 atoms held, in a cell of 1.07 nm² by 22.5 Å, with a dipole correction. Its k-mesh is 2×2 shifted for structures and 3×3 for energies, which are extrapolated from a Gaussian smearing of 0.2 eV. Each energy had a search for lower electronic states. rev-vdW-DF2's also tested for a magnet, and the other methods have spin only where it found one. Free molecules and solids were relaxed in rev-vdW-DF2 too, in cells and meshes of their own, and each method has one cutoff for them and the slab. Atoms count as bonded within 1.22 times the sum of their covalent radii plus 0.1 Å, and hollows of different stacking aren't told apart. Wavenumbers are with the slab held still, so by the reduced mass the stretch of a bond to one of its atoms is too low, by up to about half where that atom is much the lighter.", "search": "The learned potential PET-MAD relaxed 112 starts, which were made by docking it at random sites. It then tried 96 changes to the lowest. Another learned potential relaxed 144 more starts. DFT relaxed 3 of the proposed structures.", "known_errors": ["Against 9 binding energies of H, O and small molecules on Ru, Rh and Ir, derived from measurements, the mean absolute error was 0.33 eV (29% of the mean size) in rev-vdW-DF2, 0.49 (43%) in r²SCAN+rVV10, 0.33 (29%) in optB88-vdW and 0.29 (25%) in RPBE. In rev-vdW-DF2, all of them were too strong. RPBE's error is mostly that of NH₃ and two alkanes, which it binds too weakly or not at all. In rev-vdW-DF2, 7 differences between them of over 0.2 eV (0.61 on average) were 25% off, and 100% had the right sign. So rev-vdW-DF2 missed our pass mark (0.2 eV and 25%, with differences under 50% off and 85% right in sign). Trends between faces are barely tested. No measured case had a halogen, a precursor or a large ligand, or was on Mo or a compound.", "A random 75 early fragments were searched again, about three times as hard and from another seed. In rev-vdW-DF2 that found a state over 0.1 eV lower (3% of a mean formation energy) in 6 of them, by at most 0.8 eV. The larger ones among them had had about 50 to 65 starts on PET-MAD, where later ones have 112."], "first_starts_that_became_something_else_on_PET-MAD": {"cyclo[CCCH(CH)CH]*": 1, "CHCCHCC* + H*": 1}, "formation_energy_eV": {"reaction": "5 CH4(g) → CHCHCHCC* + 8.5 H2(g)", "rev-vdW-DF2": 5.55, "r²SCAN+rVV10": 6.19, "optB88-vdW": 5.49, "RPBE": 7.25, "range": "1.76 eV, 29% of their mean size (0.70 eV without RPBE)", "signs": "agree"}, "in_rev-vdW-DF2": {"bonded": "C to 1 Mo and 2 Si; C to 1 Mo and 1 Si; C to 2 Si", "bonds_to_the_slab_Å": {"C1–Si(s)": [1.83, 1.85], "C1–Mo(s)": [2.32], "C2–Si(s)": [1.88], "C2–Mo(s)": [2.45], "C7–Si(s)": [1.95, 1.97]}, "own_bonds_Å": {"C1–C2": 1.42, "C2–C3": 1.47, "C3–H4": 1.09, "C3–C5": 1.36, "C5–H6": 1.09, "C5–C7": 1.48, "C7–H8": 1.1}, "bader_charge_e": -3.46, "bader_charges_e": {"C1": -1.58, "C2": -0.78, "C3": -0.02, "H4": 0.03, "C5": -0.03, "H6": 0.03, "C7": -1.16, "H8": 0.04}, "work_function_eV": {"clean": 5.07, "with_it": 4.67}, "d_band_centre_of_the_bonded_atoms_when_clean_eV": -0.28, "largest_move_of_a_slab_atom_Å": 0.43, "wavenumbers_cm-1": "179 223 314 344 385 454 487 541 620 704 735 861 905 918 944 1049 1144 1200 1305 1360 1518 3018 3044 3066", "poses_and_their_eV_above_it_on_the_structures_mesh": [["C to 1 Mo and 2 Si; C to 1 Mo and 1 Si; C to 2 Si", 0.0], ["C to 1 Mo and 2 Si; C to 1 Mo and 1 Si (×2)", 0.15], ["C to 2 Mo and 1 Si; C to 1 Mo and 1 Si; C to 2 Si", 0.31]], "structure_Å": "C1 0.00 0.00 0.13; C2 -1.23 0.60 0.52; C3 -1.20 1.56 1.63; H4 -2.10 1.62 2.25; C5 -0.12 2.31 1.97; H6 -0.19 2.92 2.88; C7 1.08 2.51 1.14; H8 1.89 3.07 1.65; Mo(s) -0.52 1.26 -1.74; Si(s) 0.45 -1.23 -1.15; Si(s) 1.64 0.85 0.28; Si(s) -2.71 -0.01 -0.48; Si(s) 0.49 3.40 -0.52"}, "run_times": ["a search for a fragment's poses with the learned potential PET-MAD (68 atoms): 705 s on 16 vCPUs (Intel Xeon).", "relaxations with a learned potential, and not DFT (68 atoms): 18 s on one shared H100.", "rev-vdW-DF2 relaxation of a slab, 4 runs (60 to 68 atoms): 35 to 89 s each on 16 vCPUs (AMD EPYC, Intel Xeon).", "rev-vdW-DF2 single point on a slab, with a search for lower electronic states, 3 runs (60 to 68 atoms): 17 to 494 s each on 16 vCPUs (AMD EPYC, Intel Xeon).", "r²SCAN+rVV10 single point on a slab, with a search for lower electronic states, 2 runs (60 to 68 atoms): 61 to 76 s each on 16 vCPUs (AMD EPYC).", "optB88-vdW single point on a slab, with a search for lower electronic states, 2 runs (60 to 68 atoms): 30 to 101 s each on 16 vCPUs (AMD EPYC, Intel Xeon).", "RPBE single point on a slab, with a search for lower electronic states, 2 runs (60 to 68 atoms): 23 to 34 s each on 16 vCPUs (Intel Xeon).", "rev-vdW-DF2 force constants of an adsorbate by finite differences in the DFT code, 2 runs (68 atoms): 185 to 265 s each on 16 vCPUs (AMD EPYC, Intel Xeon)."]}